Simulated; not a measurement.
{"formula": "Mn4CrF10", "space_group": "R-3m", "property": "electric field gradients and quadrupole couplings", "method": {"name": "r²SCAN+U (U = 1.7 eV on Mn and 1 eV on Cr)", "program": "dft", "known_error": "In our tests on 74 crystals, none a known magnet or with a U, 83 quadrupole couplings lay typically 10% from the measured ones, but small ones can be far off, and in four salts with nearly degenerate d orbitals Fe's Mössbauer splittings were mostly 1.6 to 3 times too large."}, "notes": ["The gradients are for atoms at rest. Vzz is the tensor's principal value of largest size. A coupling is the size of eQVzz/h, for the isotope's tabulated quadrupole moment Q (Stone, IAEA, INDC(NDS)-0833, 2021). A site's number counts its element's sites in the structure's order.", "The gradients are those of the magnetic state, whose order, uneven filling of the orbitals or slight distortion can give a site a gradient or an asymmetry that the structure's symmetry forbids. Where it makes a site's atoms differ, the largest is given. An NQR line leaves out the hyperfine field of that order, which would split it.", "The remaining notes are on the crystal's structure and ground state.", "In our tests on five chlorides and bromides, the gap in r²SCAN with a U was up to 1.5 eV too narrow. We have tested no fluoride, whose gap may be several eV too narrow.", "r²SCAN+U can choose the wrong magnetic order, or give one to a crystal that really has none."], "caution": "The crystal's structure or ground state is in some doubt; see the notes after the results.", "structure": {"cell": {"a": 3.746, "c": 42.846}, "sites": [["Mn", "6c", 0, 0, 0.2004], ["Mn", "6c", 0, 0, 0.3987], ["Cr", "3a", 0, 0, 0], ["F", "6c", 0, 0, 0.0479], ["F", "6c", 0, 0, 0.1495], ["F", "6c", 0, 0, 0.2514], ["F", "6c", 0, 0, 0.3496], ["F", "6c", 0, 0, 0.4496]], "relaxed_in": "r²SCAN+U (U = 1.7 eV on Mn and 1 eV on Cr)", "starting_structure": "a calculated one from the Alexandria database"}, "values": {"sites": {"Mn1": {"Vzz_1e21_V_per_m2": -1.79, "asymmetry": 0.14, "Vzz_axis": "along c (towards a neighbouring F)", "isotope": "55Mn", "quadrupole_coupling_size_MHz": 14.3, "highest_NQR_line_MHz": 4.26}, "Mn2": {"Vzz_1e21_V_per_m2": -3.36, "asymmetry": 0.06, "Vzz_axis": "along c (towards a neighbouring F)", "isotope": "55Mn", "quadrupole_coupling_size_MHz": 26.8, "highest_NQR_line_MHz": 8.03}, "Cr": {"Vzz_1e21_V_per_m2": 12.1, "asymmetry": 0.11, "isotope": "53Cr", "quadrupole_coupling_size_MHz": 43.8, "highest_NQR_line_MHz": 22.0}, "F1": {"Vzz_1e21_V_per_m2": 3.05, "asymmetry": 0.01}, "F2": {"Vzz_1e21_V_per_m2": 0.49, "asymmetry": 0.02}, "F3": {"Vzz_1e21_V_per_m2": 0.38, "asymmetry": 0.18}, "F4": {"Vzz_1e21_V_per_m2": 1.86, "asymmetry": 0.16}, "F5": {"Vzz_1e21_V_per_m2": 0.52, "asymmetry": 0.12}}}, "ground_state": {"method": "r²SCAN+U", "program": "dft", "energy_above_hull_meV_per_atom": 62, "magnetic_order": "antiferromagnetic"}, "notes_on_the_results": {"notes": ["By Löwdin's projections, Mn1's d orbitals hold 5.17 electrons, and dxy + dx²−y² − (dxz + dyz)/2 − dz² is −0.01, with z along the axis of Vzz; Mn2's d orbitals hold 5.17 electrons, and dxy + dx²−y² − (dxz + dyz)/2 − dz² is −0.02, with z along the axis of Vzz. These counts move charge from anions to cations, so they compare only between sites with like neighbours, and to about 0.03 electron. A positive imbalance makes Vzz more positive, but uneven p orbitals, which aren't counted, often outweigh it.", "The remaining notes are on the crystal's structure and ground state.", "The lowest calculated mixture of competing phases rests on the fitted energy of Cr, with which that metal's compounds are usually off by 0.1 eV for each of its atoms, and seldom by over 0.3. Alloys and other metal-rich compounds of Cr are left out in r²SCAN+U, and one of them might lower the mixture.", "In its magnetic order, a distortion strains the crystal by up to 0.5% and shifts atoms by up to 0.01 Å, which is averaged out in the structure that is given.", "The electrons with a U may settle in several states, and this is the lowest that a search found in this cell."]}, "run_times": {"this_property": ["r²SCAN+U single point with electric field gradients (30 atoms, 196 k-points, spin-polarised): 50 s on 16 vCPUs (AMD EPYC).", "r²SCAN+U single point (30 atoms, 196 k-points, spin-polarised): 72 s on 16 vCPUs (AMD EPYC).", "Together these used 33 vCPU-minutes."]}}